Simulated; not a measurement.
{"fragment": "SiCl4", "formula": "SiCl4", "covered_by": "PF3*, 4 in the cell, or 3.4 a nm²", "face": "CoSi(100)", "about": "Part of a network of reactions for the thermal atomic layer deposition of CoSi on itself. The slab was cut from the crystal at rev-vdW-DF2's lattice (a = 4.419 Å), and is 7.5 Å thick, with its lowest 50% of atoms held and Co and Si outermost. In rev-vdW-DF2 it had the lowest surface energy, by only 1 to 3%, of 29 endings of 6 low-index faces that aren't polar, each in its smallest cell, at chemical potentials midway between those of the film's equilibria with its two neighbouring solids. In rev-vdW-DF2's tests of this slab with Cl, CO and an adatom, a finer k-mesh than the energies' moved an energy of adsorption by up to 0.008 eV (0.5%), a wider cell (where the site was the same) by 0.005 eV (0.3%), and more held layers by 0.01 eV (0.7%), where the percentages are of those energies' mean size. The clean slab has no moment in rev-vdW-DF2, but r²SCAN+rVV10 has a magnetic state that is 20 meV an atom lower, which isn't used.", "method": "Plane-wave PAW DFT in our DFT code. rev-vdW-DF2 made the structures and vibrations, from starts that learned potentials proposed, and r²SCAN+rVV10, optB88-vdW and RPBE are single points on those structures. optB88-vdW is close kin to rev-vdW-DF2, so their agreement shows little. RPBE has no dispersion, so it binds large fragments too weakly, to the slab and to each other. A star marks what is adsorbed. Energies are electronic, with no zero-point energy unless they say so. PET-MAD ran with D3 dispersion. The slab is Co48Si48, with its lowest 48 atoms held, in a cell of 1.17 nm² by 27.5 Å, with a dipole correction. Its k-mesh is 2×2 shifted for structures and 3×3 for energies, which are extrapolated from a Gaussian smearing of 0.2 eV. Each energy had a search for lower electronic states. rev-vdW-DF2's also tested for a magnet, and the other methods have spin only where it found one. In a bond or a structure the slab's atoms are marked (s) and the layer's (l), and z is from the slab's highest atom under the layer alone. Atoms count as bonded within 1.22 times the sum of their covalent radii plus 0.1 Å, and hollows of different stacking aren't told apart. Wavenumbers are with the slab held still, so by the reduced mass the stretch of a bond to one of its atoms is too low, by up to about half where that atom is much the lighter. The layer is held still too, so the stretch of a heavy atom's bond to one of its light atoms can be several times too low. The layer's copies are spectators, and whatever the equation names is added to them. Every structure has that same count, which stay whole on the slab but are arranged anew, and its energy is taken against the layer alone, as its own search arranged it, which needn't be the lowest way. What is added can squeeze the spectators into the rest of a small cell, which can cost more than on a wide face at this coverage. Only a metal atom that is added, bare or in a complex, may bond to spectators, and not if one of its ligands is their like. Any other bond to one counts as another species, and so as another step. Whether such a layer would form, or last at a process's temperature, isn't tested here.", "the_layer_alone_in_rev-vdW-DF2": {"copies_by_their_bonds": {"P to 1 Co": 4}}, "known_errors": ["Against 9 binding energies of H, O and small molecules on Ru, Rh and Ir, derived from measurements, the mean absolute error was 0.33 eV (29% of the mean size) in rev-vdW-DF2, 0.49 (43%) in r²SCAN+rVV10, 0.33 (29%) in optB88-vdW and 0.29 (25%) in RPBE. In rev-vdW-DF2, all of them were too strong. RPBE's error is mostly that of NH₃ and two alkanes, which it binds too weakly or not at all. In rev-vdW-DF2, 7 differences between them of over 0.2 eV (0.61 on average) were 25% off, and 100% had the right sign. So rev-vdW-DF2 missed our pass mark (0.2 eV and 25%, with differences under 50% off and 85% right in sign). Trends between faces are barely tested. No measured case had a halogen, a precursor or a large ligand, or was on Mo or a compound.", "That check is of clean faces. Among spectators only two values were checked, water's binding among O on Ru and CO's barrier to burning among O on Rh (with 0.44 of a layer, against the measured 0.5), and the mean absolute error was 0.18 eV (20% of the mean size) in rev-vdW-DF2, 0.33 (37%) in r²SCAN+rVV10, 0.18 (21%) in optB88-vdW and 0.27 (30%) in RPBE. These are too few for a pass.", "A lower arrangement may exist. A fragment that is no step's reactant has seldom had such a start.", "Of 161 random states and tops on covered faces, a search twice as long from another seed found one lower by over 0.1 eV for 29 (18%), by 1.12 eV at most, and only a higher one for 25. It found one for 1 of the 2 that had none.", "In 14 random cases with no spin in the narrower cells, VASP's r²SCAN+rVV10 gave the saddles' heights over their two ends within 0.008 eV of this program's on average (1.0% of their mean size), and 0.04 eV at worst."], "search": "The learned potential PET-MAD relaxed 56 starts, and then 32 changes to the lowest. The starts brought the free molecule down onto the layer or into a hole in it, or took its poses from the clean face, so a lower form may lie behind a barrier. Some were set aside, as a spectator rose out of contact with the slab (1 start). Another learned potential relaxed the lowest again. DFT relaxed 6 of the proposed structures.", "reaction": "SiCl4(g) → SiCl4*", "its_energy_eV": {"covered": {"rev-vdW-DF2": -0.67, "r²SCAN+rVV10": -0.82, "optB88-vdW": -0.86, "RPBE": 0.61, "range": "1.47 eV, 199% of their mean size (0.19 eV without RPBE)", "signs": "differ, but only by RPBE's"}, "clean": {"rev-vdW-DF2": -0.63, "r²SCAN+rVV10": -0.74, "optB88-vdW": -0.71, "RPBE": 0.26}}, "rise_from_the_clean_face_eV": {"rev-vdW-DF2": -0.04, "r²SCAN+rVV10": -0.08, "optB88-vdW": -0.14, "RPBE": 0.35, "range": "0.49 eV, 321% of their mean size (0.10 eV without RPBE)", "signs": "differ, but only by RPBE's"}, "in_rev-vdW-DF2": {"bonded": "Cl to 1 Co", "bonded_on_the_clean_face": "Cl to 1 Co", "bonds_to_the_slab_Å": {"Cl5–Co(s)": [2.41]}, "own_bonds_Å": {"Cl1–Si2": 2.02, "Si2–Cl3": 2.02, "Si2–Cl4": 2.03, "Si2–Cl5": 2.1}, "bader_charge_e": 0.04, "bader_charges_e": {"Cl1": -0.69, "Si2": 2.83, "Cl3": -0.69, "Cl4": -0.72, "Cl5": -0.69}, "work_function_eV": {"the_layer_alone": 5.47, "with_it": 5.01}, "wavenumbers_cm-1": "25 37 47 56 60 88 137 157 195 209 217 373 515 593 603", "to_the_nearest_spectators_Å": ["Cl4–F(l) 3.26", "Cl4–F(l) 3.28", "Cl5–F(l) 3.34"], "structure_Å": "Cl1 0.00 0.00 4.90; Si2 1.01 -1.33 3.76; Cl3 2.34 -2.38 4.87; Cl4 -0.28 -2.59 2.81; Cl5 2.11 -0.24 2.34; Co(s) 1.83 -0.50 -0.04; F(l) -2.72 -0.44 2.67; F(l) 1.96 -4.98 2.60; F(l) 4.95 -1.95 2.65"}, "run_times": ["a search for a fragment's layers with the learned potential PET-MAD (132 atoms): 3,594 s on 16 vCPUs (AMD EPYC).", "anneals by molecular dynamics, and relaxations with a learned potential, and not DFT (112 atoms): 100 s on one shared H100.", "relaxations with a learned potential, and not DFT, 2 runs (112 to 117 atoms): 1 to 2 s each on one shared H100.", "rev-vdW-DF2 relaxation of a slab in our DFT code, 10 runs (112 to 117 atoms): 88 to 622 s each on 16 vCPUs (AMD EPYC, Intel Xeon).", "rev-vdW-DF2 single point on a slab in our DFT code, with a search for lower electronic states, 4 runs (112 to 117 atoms): 30 to 1,529 s each on 16 vCPUs (AMD EPYC, Intel Xeon).", "a search for a fragment's poses with the learned potential PET-MAD (101 atoms): 779 s on 16 vCPUs (AMD EPYC).", "a search for a fragment's poses among spectators with the learned potential PET-MAD (117 atoms): 619 s on 16 vCPUs (Intel Xeon).", "r²SCAN+rVV10 single point on a slab in our DFT code, with a search for lower electronic states, 2 runs (112 to 117 atoms): 161 to 385 s each on 16 vCPUs (AMD EPYC, Intel Xeon).", "optB88-vdW single point on a slab in our DFT code, with a search for lower electronic states, 2 runs (112 to 117 atoms): 111 to 135 s each on 16 vCPUs (Intel Xeon).", "RPBE single point on a slab in our DFT code, with a search for lower electronic states, 2 runs (112 to 117 atoms): 92 to 110 s each on 16 vCPUs (Intel Xeon).", "rev-vdW-DF2 force constants of an adsorbate by finite differences in our DFT code (117 atoms): 1,230 s on 16 vCPUs (Intel Xeon)."]}